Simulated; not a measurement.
{"formula": "V2CoPd9", "space_group": "P4/mmm", "property": "electric field gradients and quadrupole couplings", "method": {"name": "r²SCAN", "program": "our DFT code", "known_error": "In our tests on 74 crystals, none a known magnet or with a U, 83 quadrupole couplings lay typically 10% from the measured ones, but small ones can be far off, and in four salts with nearly degenerate d orbitals Fe's Mössbauer splittings were mostly 1.6 to 3 times too large."}, "notes": ["The gradients are for atoms at rest. Vzz is the tensor's principal value of largest size. A coupling is the size of eQVzz/h, for the isotope's tabulated quadrupole moment Q (Stone, IAEA, INDC(NDS)-0833, 2021). A site's number counts its element's sites in the structure's order.", "The gradients are those of the magnetic state, whose order, uneven filling of the orbitals or slight distortion can give a site a gradient or an asymmetry that the structure's symmetry forbids. Where it makes a site's atoms differ, the largest is given. An NQR line leaves out the hyperfine field of that order, which would split it.", "The remaining notes are on the crystal's structure and ground state.", "r²SCAN puts the magnetic metals Cr, Fe and Co too low in energy beside many of their compounds, so one that has been made can seem unstable, most of all where that element is among its competing phases.", "r²SCAN can give a metal moments that are too large, or that the real one lacks, and can choose the wrong order."], "caution": "Some of these results are doubtful; see the notes after them.", "values": {"sites": {"V": {"Vzz_1e21_V_per_m2": -1.07, "asymmetry": 0.0, "Vzz_axis": "along c", "isotope": "51V", "quadrupole_coupling_size_MHz": 1.34, "highest_NQR_line_MHz": 0.288}, "Co": {"Vzz_1e21_V_per_m2": -3.27, "asymmetry": 0.0, "isotope": "59Co", "quadrupole_coupling_size_MHz": 33.2, "highest_NQR_line_MHz": 7.11}, "Pd1": {"Vzz_1e21_V_per_m2": -2.39, "asymmetry": 0.0, "isotope": "105Pd", "quadrupole_coupling_size_MHz": 38.1, "highest_NQR_line_MHz": 11.4}, "Pd2": {"Vzz_1e21_V_per_m2": -5.51, "asymmetry": 0.13, "isotope": "105Pd", "quadrupole_coupling_size_MHz": 88.0, "highest_NQR_line_MHz": 26.3}, "Pd3": {"Vzz_1e21_V_per_m2": -6.87, "asymmetry": 0.0, "isotope": "105Pd", "quadrupole_coupling_size_MHz": 110, "highest_NQR_line_MHz": 32.9}, "Pd4": {"Vzz_1e21_V_per_m2": -4.63, "asymmetry": 0.26, "isotope": "105Pd", "quadrupole_coupling_size_MHz": 73.9, "highest_NQR_line_MHz": 21.9}}}, "structure": {"cell": {"a": 3.857, "c": 11.671}, "sites": [["V", "2g", 0, 0, 0.3276], ["Co", "1a", 0, 0, 0], ["Pd", "1c", 0.5, 0.5, 0], ["Pd", "2e", 0, 0.5, 0.5], ["Pd", "2h", 0.5, 0.5, 0.3343], ["Pd", "4i", 0, 0.5, 0.1682]], "relaxed_in": "r²SCAN", "starting_structure": "a calculated one from the Alexandria database"}, "ground_state": {"method": "r²SCAN", "program": "our DFT code", "energy_above_hull_meV_per_atom": 23, "magnetic_order": "antiferromagnetic"}, "notes_on_the_results": {"notes": ["By Löwdin's projections, V's d orbitals hold 3.68 electrons, and dxy + dx²−y² − (dxz + dyz)/2 − dz² is −0.07, with z along the axis of Vzz. These counts move charge from anions to cations, so they compare only between sites with like neighbours, and to about 0.03 electron. A positive imbalance makes Vzz more positive, but uneven p orbitals, which aren't counted, often outweigh it.", "The gradient at Pd1, Pd2, Pd3 and Pd4 is what is left of large parts that cancel. In our repeats of gradients over 0.3 × 10²¹ V/m² that passed our other checks, our DFT code's and VASP's sizes differed by over a quarter at 3 of 36 sites of Pd and 12 of 55 of Pt.", "At Co, Pd1, Pd2, Pd3 and Pd4, a coarser mesh of k-points may change the gradient by up to a quarter, or by 0.04 × 10²¹ V/m² where it is small."]}, "run_times": {"this_property": ["Our DFT code, r²SCAN single point with electric field gradients, 2 runs (24 atoms, spin-polarised): 60 s (243 k-points) and 2.0 min (576 k-points) on 16 vCPUs (Intel Xeon).", "Our DFT code, r²SCAN single point (24 atoms, 243 k-points, spin-polarised): 68 s on 16 vCPUs (Intel Xeon).", "Together these used 66 vCPU-minutes."]}}